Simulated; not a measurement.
{"fragment": "CCC(C)O", "formula": "C4O", "face": "Mo(110)", "about": "Part of a network of reactions for the thermal atomic layer deposition of Mo on itself. The slab was cut from the crystal at rev-vdW-DF2's lattice (a = 3.149 Å), and is 6.7 Å thick, with its lowest 50% of atoms held. In rev-vdW-DF2's tests of this slab with Cl, CO and an adatom, a finer k-mesh than the energies' moved an energy of adsorption by up to 0.03 eV (1.5%), a wider cell (where the site was the same) by 0.02 eV (0.8%), and more held layers by 0.02 eV (0.9%), where the percentages are of those energies' mean size. ", "method": "Plane-wave PAW DFT. rev-vdW-DF2 made the structures and vibrations, from starts that learned potentials proposed, and r²SCAN+rVV10, optB88-vdW and RPBE are single points on those structures. optB88-vdW is close kin to rev-vdW-DF2, so their agreement shows little, and RPBE has no dispersion, so it binds large fragments too weakly. A star marks what is adsorbed. Each fragment is alone in its cell on a clean face, where a film that grows is crowded and rough. Energies are electronic, with no zero-point energy unless they say so. The slab is Mo64, with its lowest 32 atoms held, in a cell of 1.12 nm² by 22.5 Å, with a dipole correction. Its k-mesh is 2×2 shifted for structures and 3×3 for energies, which are extrapolated from a Gaussian smearing of 0.2 eV. Each energy had a search for lower electronic states. rev-vdW-DF2's also tested for a magnet, and the other methods have spin only where it found one. Free molecules and solids were relaxed in rev-vdW-DF2 too, in cells and meshes of their own, and each method has one cutoff for them and the slab. Atoms count as bonded within 1.22 times the sum of their covalent radii plus 0.1 Å, and hollows of different stacking aren't told apart. Wavenumbers are with the slab held still, so by the reduced mass the stretch of a bond to one of its atoms is too low, by up to about half where that atom is much the lighter.", "search": "The learned potential PET-MAD relaxed 112 starts, which were made by docking it at random sites. It then tried 96 changes to the lowest. Another learned potential relaxed 144 more starts. DFT relaxed 5 of the proposed structures.", "known_errors": ["Against 9 binding energies of H, O and small molecules on Ru, Rh and Ir, derived from measurements, the mean absolute error was 0.33 eV (29% of the mean size) in rev-vdW-DF2, 0.49 (43%) in r²SCAN+rVV10, 0.33 (29%) in optB88-vdW and 0.29 (25%) in RPBE. In rev-vdW-DF2, all of them were too strong. RPBE's error is mostly that of NH₃ and two alkanes, which it binds too weakly or not at all. In rev-vdW-DF2, 7 differences between them of over 0.2 eV (0.61 on average) were 25% off, and 100% had the right sign. So rev-vdW-DF2 missed our pass mark (0.2 eV and 25%, with differences under 50% off and 85% right in sign). Trends between faces are barely tested. No measured case had a halogen, a precursor or a large ligand, or was on Mo or a compound.", "No measured case had B, Si, P, a bare cluster or a C–C scission, and the error in an energy of formation grows with each atom.", "A random 75 early fragments were searched again, about three times as hard and from another seed. In rev-vdW-DF2 that found a state over 0.1 eV lower (3% of a mean formation energy) in 6 of them, by at most 0.8 eV. The larger ones among them had had about 50 to 65 starts on PET-MAD, where later ones have 112."], "first_starts_that_became_something_else_on_PET-MAD": {"CCCCO*": 5, "CCCC* + O*": 2, "CCCOC*": 1}, "formation_energy_eV": {"reaction": "4 CH4(g) + H2O(g) → CCC(C)O* + 9 H2(g)", "rev-vdW-DF2": 4.36, "r²SCAN+rVV10": 4.85, "optB88-vdW": 4.44, "RPBE": 5.99, "range": "1.63 eV, 33% of their mean size (0.49 eV without RPBE)", "signs": "agree"}, "in_rev-vdW-DF2": {"bonded": "C to 3 Mo (×4); O to 2 Mo", "bonds_to_the_slab_Å": {"C1–Mo(s)": [2.04, 2.17, 2.2], "C2–Mo(s)": [2.23, 2.32, 2.34], "C3–Mo(s)": [2.39, 2.47, 2.58], "C4–Mo(s)": [2.06, 2.13, 2.26], "O5–Mo(s)": [2.13, 2.24]}, "own_bonds_Å": {"C1–C2": 1.4, "C2–C3": 1.48, "C3–C4": 1.42, "C3–O5": 1.4}, "bader_charge_e": -2.64, "bader_charges_e": {"C1": -0.74, "C2": -0.49, "C3": 0.4, "C4": -0.79, "O5": -1.02}, "work_function_eV": {"clean": 4.84, "with_it": 5.02}, "d_band_centre_of_the_bonded_atoms_when_clean_eV": -0.21, "largest_move_of_a_slab_atom_Å": 0.25, "wavenumbers_cm-1": "204 275 343 356 415 442 467 499 551 594 671 830 944 1194 1229", "poses_and_their_eV_above_it_on_the_structures_mesh": [["C to 3 Mo (×2); C to 2 Mo (×2); O to 2 Mo", -0.02], ["C to 3 Mo (×4); O to 2 Mo", 0.0], ["C to 3 Mo (×2); C to 2 Mo (×2); O to 2 Mo", 0.09], ["C to 3 Mo (×4); O to 3 Mo", 0.19], ["C to 3 Mo (×3); C to 1 Mo", 0.35]], "structure_Å": "C1 0.00 0.00 1.38; C2 -1.09 0.86 1.54; C3 -1.13 2.31 1.81; C4 -2.19 3.17 1.40; O5 0.13 2.92 1.79; Mo(s) -1.50 -0.91 0.10; Mo(s) 1.29 -0.96 0.12; Mo(s) 0.55 1.69 0.10; Mo(s) -2.52 1.61 0.00; Mo(s) -0.64 4.24 0.15; Mo(s) -3.39 4.24 0.11"}, "run_times": ["a search for a fragment's poses with the learned potential PET-MAD (69 atoms): 332 s on 16 vCPUs (AMD EPYC).", "relaxations with a learned potential, and not DFT (69 atoms): 15 s on one shared H100.", "rev-vdW-DF2 relaxation of a slab, 6 runs (64 to 69 atoms): 29 to 90 s each on 16 vCPUs (AMD EPYC).", "rev-vdW-DF2 single point on a slab, with a search for lower electronic states, 4 runs (64 to 69 atoms): 19 to 349 s each on 16 vCPUs (AMD EPYC).", "r²SCAN+rVV10 single point on a slab, with a search for lower electronic states, 2 runs (64 to 69 atoms): 123 to 177 s each on 16 vCPUs (AMD EPYC).", "optB88-vdW single point on a slab, with a search for lower electronic states, 2 runs (64 to 69 atoms): 37 to 60 s each on 16 vCPUs (AMD EPYC).", "RPBE single point on a slab, with a search for lower electronic states, 2 runs (64 to 69 atoms): 32 to 56 s each on 16 vCPUs (AMD EPYC).", "rev-vdW-DF2 force constants of an adsorbate by finite differences in the DFT code (69 atoms): 471 s on 16 vCPUs (AMD EPYC)."]}